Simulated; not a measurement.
{"step": "HCOOH* + Cl* → HCOO* + HCl*", "face": "Mo(321)", "about": "Part of a network of reactions for the thermal atomic layer deposition of Mo on itself. The slab was cut from the crystal at rev-vdW-DF2's lattice (a = 3.149 Å), and is 8.2 Å thick, with its lowest 45% of atoms held. It has narrow (110) terraces, between close-packed steps. In rev-vdW-DF2's tests of this slab with Cl, CO and an adatom, a finer k-mesh than the energies' moved an energy of adsorption by up to 0.02 eV (0.9%), a wider cell (where the site was the same) by 0.010 eV (0.5%), and more held layers by 0.007 eV (0.4%), where the percentages are of those energies' mean size.", "method": "Plane-wave PAW DFT in our DFT code. rev-vdW-DF2 made the structures and vibrations, from starts that learned potentials proposed, and r²SCAN+rVV10, optB88-vdW and RPBE are single points on those structures. optB88-vdW is close kin to rev-vdW-DF2, so their agreement shows little, and RPBE has no dispersion, so it binds large fragments too weakly. A star marks what is adsorbed. Each fragment is alone in its cell on a clean face, where a film that grows is crowded and rough. Energies are electronic, with no zero-point energy unless they say so. The slab is Mo66, with its lowest 30 atoms held, in a cell of 1.11 nm² by 25 Å, with a dipole correction. Its k-mesh is 2×2 shifted for structures and 3×3 for energies, which are extrapolated from a Gaussian smearing of 0.2 eV. Each energy had a search for lower electronic states. rev-vdW-DF2's also tested for a magnet, and the other methods have spin only where it found one. Wavenumbers are with the slab held still, so by the reduced mass the stretch of a bond to one of its atoms is too low, by up to about half where that atom is much the lighter. Reactants and products are each at their lowest found, and apart, from runs that aren't among those timed here. Atoms count as bonded within 1.22 times the sum of their covalent radii plus 0.1 Å, and hollows of different stacking aren't told apart.", "search": "The learned potential PET-MAD began 18 scans and 40 guesses with the bonds half made, and refined the lowest, which it also tried at 24 other places. Another learned potential climbed from 32 copies of the lowest tops. DFT tried 3 of the lowest paths, and a lower one may exist. Moves between sites and conformers are taken to be faster than the step. One calculator jumped between all these structures, which is the likely cause of any warning on its trajectory's energy.", "known_errors": ["Against 15 barriers of small molecules on Ru, Rh, Ir and NiAl, derived from measurements (three are those of functionals that match molecular beams, one of them RPBE), the mean absolute error was 0.41 eV (46% of the mean size) in rev-vdW-DF2, 0.50 (55%) in r²SCAN+rVV10, 0.35 (39%) in optB88-vdW and 0.16 (18%) in RPBE. On average rev-vdW-DF2 put the 7 from the gas 0.56 eV (77%) too low, the 5 splittings on the surface 0.29 eV (31%) too low and the 3 recombinations 0.28 eV (22%) too high. In rev-vdW-DF2, 29 differences between them of over 0.2 eV (0.87 on average) were 58% off, and 86% had the right sign. So rev-vdW-DF2 missed our pass mark (0.2 eV and 25%, with differences under 50% off and 85% right in sign). RPBE met it. Trends between faces are barely tested. No measured case had a halogen, a precursor or a large ligand, or was on Mo or a silicide.", "A random 162 steps were searched again on PET-MAD alone, about three times as hard and from another seed. In rev-vdW-DF2 its top was over 0.1 eV lower (about 14% of a typical barrier) in 24, and that much higher in 11. Only 10 of the lower ones were converged saddles that lead to the products, and those were at most 0.5 eV lower.", "As a test of the program alone, VASP made r²SCAN+rVV10 single points on the same structures for 1099 steps of smaller fragments without spin. Its barriers differed from our DFT code's by a mean 0.004 eV (0.6% of their mean size), and by at most 0.03."], "outcome": "The top is a saddle that was converged on DFT's forces, with a negative curvature along its mode. DFT relaxations from its two sides gave the structures before and after it. Those could stop at 0.05 eV/Å, so either may be a shelf and no true minimum.", "top_above_the_reactants_eV": {"rev-vdW-DF2": 1.49, "r²SCAN+rVV10": 1.68, "optB88-vdW": 1.47, "RPBE": 1.64, "range": "0.21 eV, 13% of their mean size (0.21 eV without RPBE)"}, "reaction_energy_eV": {"rev-vdW-DF2": 1.37, "r²SCAN+rVV10": 1.51, "optB88-vdW": 1.32, "RPBE": 1.31, "range": "0.20 eV, 15% of their mean size (0.19 eV without RPBE)", "signs": "agree"}, "rates": {"about": "By transition-state theory, at kT/h over the highest in free energy of the top and the two sides, with no tunnelling, diffusion or count of equivalent paths. Where two fragments meet, a constant is per site, and is to be multiplied by both coverages. The adsorbate's atoms vibrate harmonically on a rigid slab, with imaginary modes and those under 50 cm⁻¹ raised to that, which understates the entropy of what is loosely bound.", "°C": [200, 300, 400], "forward": {"rev-vdW-DF2_zero_point_change_to_the_top_eV": -0.14, "rev-vdW-DF2_prefactor_over_the_top_at_300_°C_per_s": "8.5e+12", "log10_rate_constant_per_s": {"rev-vdW-DF2": [-1.6, 1.0, 2.8], "r²SCAN+rVV10": [-3.5, -0.6, 1.4], "optB88-vdW": [-1.3, 1.2, 3.0], "RPBE": [-3.1, -0.3, 1.7], "range": [2.2, 1.8, 1.6], "range_without_RPBE": [2.2, 1.8, 1.6]}}, "backward": {"rev-vdW-DF2_zero_point_change_to_the_top_eV": -0.05, "rev-vdW-DF2_prefactor_over_the_top_at_300_°C_per_s": "6.0e+11", "log10_rate_constant_per_s": {"rev-vdW-DF2": [11.1, 11.2, 11.3], "r²SCAN+rVV10": [10.6, 10.8, 10.9], "optB88-vdW": [10.8, 11.0, 11.1], "RPBE": [8.8, 9.3, 9.7], "range": [2.3, 1.9, 1.6], "range_without_RPBE": [0.5, 0.4, 0.4]}}}, "in_rev-vdW-DF2": {"apart": {"HCOOH*": "O to 1 Mo (×2); C to 2 Mo", "Cl*": "Cl to 2 Mo", "HCl*": "Cl to 2 Mo", "HCOO*": "O to 1 Mo (×2)"}, "along_the_path": {"before": {"eV_against_the_top_on_the_structures_mesh": -0.09, "parting_O4–H5_Å": 1.04, "forming_H5–Cl6_Å": 1.91, "bonded": "O to 1 Mo (×2); Cl to 2 Mo"}, "top": {"eV_against_the_top_on_the_structures_mesh": 0.0, "parting_O4–H5_Å": 1.33, "forming_H5–Cl6_Å": 1.48, "bonded": "O to 1 Mo (×2); Cl to 2 Mo"}, "after": {"eV_against_the_top_on_the_structures_mesh": -0.05, "parting_O4–H5_Å": 1.98, "forming_H5–Cl6_Å": 1.32, "bonded": "O to 1 Mo (×2); Cl to 1 Mo"}}, "at_the_top": {"bonds_to_the_slab_Å": {"O1–Mo(s)": [2.14], "O4–Mo(s)": [2.25], "Cl6–Mo(s)": [2.72, 2.74]}, "own_bonds_Å": {"O1–C2": 1.25, "C2–H3": 1.1, "C2–O4": 1.3, "H5–Cl6": 1.48}, "bader_charge_e": -0.78, "bader_charges_e": {"O1": -1.17, "C2": 1.53, "H3": 0.09, "O4": -1.17, "H5": 0.47, "Cl6": -0.53}, "work_function_eV": {"clean": 4.45, "with_it": 3.88}, "d_band_centre_of_the_bonded_atoms_when_clean_eV": -0.18, "largest_move_of_a_slab_atom_Å": 0.15, "wavenumbers_cm-1": "394i 69 87 112 130 154 250 268 291 511 719 909 946 1055 1257 1328 1535 2991", "structure_Å": "O1 0.00 0.00 2.20; C2 -1.00 0.46 2.80; H3 -1.08 0.35 3.89; O4 -1.97 1.08 2.19; H5 -3.13 0.42 2.11; Cl6 -4.23 -0.40 1.56; Mo(s) 0.26 -0.40 0.11; Mo(s) -1.78 1.56 0.00; Mo(s) -4.80 1.02 -0.71; Mo(s) -2.83 -0.89 -0.71"}}, "run_times": ["a search for a fragment's poses with the learned potential PET-MAD (71 atoms): 361 s on 16 vCPUs (Intel Xeon).", "a search for a step's saddles with the learned potential PET-MAD (72 atoms): 1,233 s on 16 vCPUs (AMD EPYC).", "rev-vdW-DF2 search for a saddle and its ends in our DFT code, with the learned potential PET-MAD choosing the steps, 2 runs (72 atoms): 1,477 to 3,904 s each on 16 vCPUs (Intel Xeon).", "rev-vdW-DF2 relaxation of a slab in our DFT code (66 atoms): 29 s on 16 vCPUs (AMD EPYC).", "rev-vdW-DF2 single point on a slab in our DFT code, with a search for lower electronic states, 3 runs (66 to 72 atoms): 16 to 432 s each on 16 vCPUs (AMD EPYC, Intel Xeon).", "r²SCAN+rVV10 single point on a slab in our DFT code, with a search for lower electronic states, 2 runs (66 to 72 atoms): 117 to 150 s each on 16 vCPUs (AMD EPYC).", "optB88-vdW single point on a slab in our DFT code, with a search for lower electronic states, 2 runs (66 to 72 atoms): 36 to 56 s each on 16 vCPUs (AMD EPYC).", "RPBE single point on a slab in our DFT code, with a search for lower electronic states, 2 runs (66 to 72 atoms): 34 to 161 s each on 16 vCPUs (AMD EPYC, Intel Xeon).", "searches for saddles and their ends with a learned potential, and not DFT (72 atoms): 44 s on one shared H100.", "rev-vdW-DF2 force constants of an adsorbate by finite differences in our DFT code (72 atoms): 545 s on 16 vCPUs (AMD EPYC)."]}